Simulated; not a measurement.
{"formula": "Y3Rh4Ge13", "space_group": "Pm-3n", "property": "core-level shift in X-ray photoemission", "of": {"line": "Ge 3d", "reference": "germanium, in space group 227"}, "method": {"name": "r²SCAN without spin–orbit coupling, with a core electron lifted to the Fermi level on one atom in a supercell of 40 atoms, and the valence electrons relaxed (ΔSCF). Our own script subtracts the reference crystal's result", "program": "VASP 6.6.1, with our DFT code and pydefect 0.10.1 for a charged supercell's images", "known_error": "In our tests on 43 lines of metals it missed the measured shifts by 0.3 eV on average, and Pd's and Pt's in intermetallics were about 0.6 too high."}, "notes": ["The reference is counted from its valence band's top, so the shift is higher than it would be from its Fermi level, by up to its gap. The reference's hole is corrected for its periodic images, and that is subtracted with it.", "The sites of Ge are numbered as the structure lists them, and a value without a site is the mean over its atoms.", "A positive shift is a higher binding energy than the reference's. The initial-state part is from the level's depth in the ground state, and the screening part is positive where the hole is screened less well than in the reference. Satellites, vibrations and surfaces are left out.", "The level's depth is from the crystal's own cell, and the screening part from two runs of the supercell with the same settings, with the hole and without. There the hole's atom is a species of its own, and the others may have softer PAW files.", "The reference was calculated at its measured structure."], "structure": {"cell": {"a": 8.965}, "sites": [["Y", "6c", 0.25, 0, 0.5], ["Rh", "8e", 0.25, 0.25, 0.25], ["Ge", "2a", 0, 0, 0], ["Ge", "24k", 0, 0.1464, 0.3076]], "relaxed_in": "r²SCAN", "starting_structure": "a calculated one from the Materials Project"}, "values": {"binding_energy_from_the_fermi_level_eV": 29.03, "binding_energy_shift_eV": -0.33, "initial_state_part_eV": 0.07, "screening_part_eV": -0.4, "binding_energy_from_the_fermi_level_by_site_eV": {"Ge1": 28.86, "Ge2": 29.04}, "binding_energy_shift_by_site_eV": {"Ge1": -0.5, "Ge2": -0.32}, "initial_state_part_by_site_eV": {"Ge1": 0.12, "Ge2": 0.07}, "screening_part_by_site_eV": {"Ge1": -0.62, "Ge2": -0.39}, "counted_from": "the Fermi level", "reference_counted_from": "the valence band's top"}, "ground_state": {"method": "r²SCAN", "program": "our DFT code", "energy_above_hull_meV_per_atom": 75, "magnetic_order": "none"}, "run_times": {"this_property": ["Our DFT code, r²SCAN DFPT permittivity and Born charges with their ground state (2 atoms, 9×9×9 k-mesh, further k-points of its own for the field's response): 6 s on 4 vCPUs (AMD EPYC).", "pydefect, image-charge correction: 3 s on 4 vCPUs (AMD EPYC).", "Its runs, timed or not, include those on its reference."]}}